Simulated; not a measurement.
{"formula": "BaVMoO6", "space_group": "C2", "property": "band gap and magnetic moments under pressure", "method": {"name": "r²SCAN+U (U = 1 eV on V and 2.7 eV on Mo), from cells of slightly less and more volume with the shape and atoms relaxed, at 0 K", "program": "dft", "known_error": "In our tests of r²SCAN on nine mostly stiff crystals without moments, the gap's dE/d ln V was on average 1.0 eV from the measured one and its dE/dP 7 meV per GPa, though a soft crystal's error per GPa can be many times that, and those tests say nothing of a magnet's slopes."}, "notes": ["The remaining notes are on the crystal's structure and ground state.", "r²SCAN+U can choose the wrong magnetic order, or give one to a crystal that really has none.", "A U can give moments to a compound with one d electron that really has none, as it does the metal SrVO₃, and VO₂, whose ions really pair."], "caution": "Some of these results are doubtful; see the notes after them.", "values": {"gap_slope_with_pressure_meV_per_GPa": -16.6, "gap_slope_with_log_volume_eV": 1.39, "least_direct_gap_slope_with_log_volume_eV": 1.31, "log_moment_slope_with_log_volume": 0.2, "hydrostatic_bulk_modulus_GPa": 83.5}, "structure": {"cell": {"a": 5.072, "b": 9.17, "c": 5.65, "beta": 92.17}, "sites": [["Ba", "2a", 0, 0, 0], ["V", "2b", 0, 0.3418, 0.5], ["Mo", "2b", 0, 0.6654, 0.5], ["O", "4c", 0.109, 0.5036, 0.3135], ["O", "4c", 0.2091, 0.2042, 0.2986], ["O", "4c", 0.2083, 0.7986, 0.3056]], "relaxed_in": "r²SCAN+U (U = 1 eV on V and 2.7 eV on Mo)", "starting_structure": "a calculated one from the Alexandria database"}, "ground_state": {"method": "r²SCAN+U", "program": "dft", "energy_above_hull_meV_per_atom": 91, "band_gap_eV": 1.08, "magnetic_order": "ferromagnetic", "kind_of_order_is_decided_in_this_method": false}, "notes_on_the_results": {"notes": ["With 2% less and more volume (steps of 0.02 in ln V), and the shape and atoms relaxed, in the same magnetic order, the pressure changes by +1.74 and −1.60 GPa, which is a bulk modulus of 83.5 GPa. Each 1% of volume changes a by 0.16%, b by 0.17% and c by 0.66%, and the angles too.", "The r²SCAN+U gap changes by −27 meV when squeezed and by +28 meV when stretched, so dE/d ln V is 1.39 eV and dE/dP is −16.6 meV per GPa.", "The least direct gap changes by −25 meV when squeezed and by +27 meV when stretched, so its dE/d ln V is 1.31 eV and its dE/dP is −15.6 meV per GPa.", "The integral of the spin density's size, which is 0.15 μB per atom, changes by −0.41% when squeezed and by +0.41% when stretched, so d ln m/d ln V is 0.20. The net moment doesn't change.", "A small strain leads to a lower energy, so the structure may be unstable, and these results are for it with its symmetry kept.", "The remaining notes are on the crystal's structure and ground state.", "The magnetic order is undecided, since the lowest states are too close to rank with confidence.", "The gap depends on the order: in r²SCAN+U and on the same k-points, another state, with opposed spins and no net moment, has a gap that is 0.07 eV wider."]}, "run_times": {"this_property": ["r²SCAN+U relaxation in a fixed cell, 7 runs (9 atoms, 300 k-points, spin-polarised): from 16 s (1 step) to 74 s (6 steps) on 16 vCPUs (AMD EPYC), summing to 4.9 min.", "r²SCAN+U single point with band energies, 3 runs (9 atoms, 300 k-points, bands at 73 k-points, spin-polarised): 18 to 25 s each on 16 vCPUs (AMD EPYC), summing to 63 s.", "Together these used 95 vCPU-minutes."]}}